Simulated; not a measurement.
{"formula": "Ni2CuZn8", "space_group": "C2/m", "property": "optical response and colour of a metal", "method": {"name": "r²SCAN", "program": "dft", "known_error": "In our tests on 21 metals, its reflectance near 633 nm missed the measured one by 4 percentage points in the median, but by 19 to 28 in copper, TiN and AuAl₂, and in an earlier test by 38 in VN."}, "notes": ["The spectrum is that of independent particles, without local fields or spin–orbit coupling. The free electrons' damping isn't calculated, but taken as 0.1 eV. The transitions between bands are smeared by 0.1 eV, and their lifetimes, which would smooth peaks and dips, are left out.", "A reflectance is a flat surface's at normal incidence, and the colour is that of its mirror reflection in daylight. They and ε are means over polarisations. The film is free-standing and has that mean ε, and the sunlight is AM1.5G. The sphere is far smaller than the wavelength, and a value for a range is a mean over photon energy.", "The lowest plasmon is taken as the first energy at which ε₁ rises through zero with an ε₂ under 2, or under 5 if that zero is sharp. The strongest peak of energy loss can lie far higher. Over 8 eV ε₁ often grazes zero, so the plasmon can be many eV wide, and another zero could have counted. Its energy hasn't been tested against measurement."], "values": {"unscreened_plasma_energy_of_free_electrons_eV": 6.85, "least_unscreened_plasma_energy_over_polarisations_eV": 6.1, "polarisation_of_plasmon_and_onset": "in the direction in which the crystal conducts best", "lowest_plasmon_eV": 13.26, "interband_onset_eV": null, "reflectance_percent": {"450 nm": 63, "550 nm": 61, "633 nm": 62, "650 nm": 62}, "permittivity_at_633_nm": {"ε1": -6.9, "ε2": 22}, "interband_ε2": {"0.5 eV": 79, "0.75 eV": 43, "1 eV": 24, "1.25 eV": 18, "1.5 eV": 18, "2 eV": 21, "3 eV": 13, "5 eV": 6.3}, "plasmonic_quality_−ε1/ε2_at_633_nm": 0.32, "colour_CIELAB": {"L*": 82, "a*": 1, "b*": -2, "C*": 2}, "sunlight_absorbed_by_an_opaque_piece_percent": 30, "daylight_through_a_10_nm_film_percent": 20, "width_of_hyperbolic_range_eV": 0.0, "absorption_of_a_small_sphere_in_water_um2_per_um3": {"400 to 700 nm": 14, "700 to 1350 nm": 4.4}, "mean_interband_ε2_from_800_to_2500_nm": 32}, "structure": {"cell": {"a": 13.033, "b": 3.8, "c": 6.038, "beta": 110.06}, "sites": [["Ni", "4i", 0.2764, 0, 0.3546], ["Cu", "2a", 0, 0, 0], ["Zn", "4i", 0.1032, 0, 0.4565], ["Zn", "4i", 0.1805, 0, 0.9111], ["Zn", "4i", 0.3553, 0, 0.7996], ["Zn", "4i", 0.4561, 0, 0.2707]], "relaxed_in": "r²SCAN", "starting_structure": "a calculated one from the Alexandria database"}, "ground_state": {"method": "r²SCAN", "program": "dft", "energy_above_hull_meV_per_atom": 57, "magnetic_order": "none"}, "notes_on_the_results": {"notes": ["The free electrons' plasma energy is 6.85 eV (7.7 at 43° from a, 6.6 along b and 6.1 at 22° from c). The plasmon is given for light polarised in the direction in which the crystal conducts best. With the transitions between bands, the lowest plasmon lies at 13.26 eV, where that polarisation's ε₁ rises through zero and ε₂, with the free electrons' part, is 1.1.", "Up to 8 eV, the mean ε₂ of the transitions between bands has local peaks of 21 at 1.9 eV and 14 at 3.9 eV. For light polarised in the direction in which the crystal conducts best, the ε₂ of the transitions between bands is already over 1 at 0.3 eV, the lowest energy that is looked at, so no onset is given. A clear window, in which it stays under 1 just above the plasmon, is looked for only where the plasmon lies under 5 eV.", "The absorption of a small sphere of it in water has no strong, clear peak between 0.5 and 5 eV, but rises to 72 μm² per μm³ by 5 eV. The sphere's plasmon needs ε₁ near −3.5 and a small ε₂."]}, "run_times": {"this_property": ["r²SCAN single point with independent-particle optics (11 atoms, 432 k-points, 133 bands, k·p interpolation between the k-points): 80 s on 16 vCPUs (AMD EPYC)."]}}